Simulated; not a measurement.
{"formula": "Ge5As2Te8", "space_group": "P-3m1", "property": "orbital make-up of the electronic states", "method": {"name": "r²SCAN+rVV10, with Löwdin's projections of the states", "program": "our DFT code", "known_error": "In our tests on 61 crystals, our DFT code and VASP agreed within 0.05 eV on a centre and 1 point on a share nine times in ten, but another choice of orbitals often changes a share by 10 to 60% of itself, and typically moves a centre by 0.1 eV, or by 0.3 for an early metal's d and 0.7 for a metal's p."}, "notes": ["Our DFT code projects the states on free atoms' orbitals, made orthogonal by Löwdin's method, and our own script averages over energy, so counts and shares are approximate.", "A shell's centre is the mean energy of the middle 80% of its filled states, over all its element's atoms, and its marks are the means around their 10% and 90% points. Its count includes its share of the bonds, so a formally empty shell has one too.", "Energies are from the Fermi level, and states are counted down to −17 eV. A shell may have gaps between its marks, so its centre is a mean and needn't be a level. Weight in a distant band can pull a mark far out, and the centre too.", "Densities of states are of both spins, and are converged to about 5%, except beside narrow peaks and in dips. Those at the Fermi level are averaged over about 0.1 eV, so beside a steep edge they take in its tail.", "The rest of the states lies in shells that aren't named, such as most elements' outer s, or in no orbital, as between the atoms.", "These states are calculated without spin–orbit coupling, which would split Te 5p."], "caution": "The crystal's structure or ground state is in some doubt; see the notes after the results.", "values": {"filled_shells": {"Ge 4s": {"electrons_per_atom": 1.9, "centre_eV": -7.73, "lower_mark_eV": -11.5, "upper_mark_eV": -1.5}, "Ge 4p": {"electrons_per_atom": 2.2, "centre_eV": -4.25, "lower_mark_eV": null, "upper_mark_eV": -1.7}, "As 4s": {"electrons_per_atom": 1.9, "centre_eV": -11.24, "lower_mark_eV": -14.0, "upper_mark_eV": -3.9}, "As 4p": {"electrons_per_atom": 3.0, "centre_eV": -4.52, "lower_mark_eV": -9.5, "upper_mark_eV": -2.4}, "Te 5s": {"electrons_per_atom": 1.8, "centre_eV": -11.64, "lower_mark_eV": -13.4, "upper_mark_eV": -6.9}, "Te 5p": {"electrons_per_atom": 4.1, "centre_eV": -3.28, "lower_mark_eV": -7.3, "upper_mark_eV": -1.1}}, "states_at_the_fermi_level_per_eV_per_atom": 0.004, "mean_states_per_eV_per_atom_in_ranges_from_the_fermi_level": {"−1.5 to 0 eV": 0.37, "−0.3 to 0 eV": 0.008, "0 to 0.3 eV": 0.091, "0 to 1.5 eV": 0.5}, "shares_at_the_fermi_level_percent": {"As 4p": 33, "Ge 4p": 28, "Te 5p": 28, "Te 5s": 5, "Ge 4s": 3, "the rest": 3}, "states_at_the_fermi_level_per_eV_per_atom_of_its_element": {"Ge 4s": 0.0, "Ge 4p": 0.003, "As 4s": 0.0, "As 4p": 0.01, "Te 5s": 0.0, "Te 5p": 0.002}}, "structure": {"cell": {"a": 4.148, "c": 27.017}, "sites": [["Ge", "1a", 0, 0, 0], ["Ge", "2d", "1/3", "2/3", 0.1285], ["Ge", "2d", "1/3", "2/3", 0.7425], ["As", "2c", 0, 0, 0.3883], ["Te", "2c", 0, 0, 0.1921], ["Te", "2d", "1/3", "2/3", 0.32], ["Te", "2d", "1/3", "2/3", 0.5553], ["Te", "2d", "1/3", "2/3", 0.936]], "relaxed_in": "r²SCAN+rVV10", "starting_structure": "a calculated one from the Materials Project"}, "ground_state": {"method": "r²SCAN+rVV10", "program": "our DFT code", "energy_above_hull_meV_per_atom": 37, "magnetic_order": "none"}, "notes_on_the_results": {"notes": ["Part of Ge 4p lies far down, among the s bands, which pull its lower mark down to −11.1 eV, so that isn't given as a value.", "Within 1.5 eV of the Fermi level the density of states, per eV and atom and averaged over about 0.1 eV, is highest (0.75) at +1.00 eV. Within 1.5 eV of the Fermi level it is lowest (0.003) at −0.05 eV.", "The remaining notes are on the crystal's structure and ground state.", "Learned potentials relaxed some other structures of this formula and put them higher, and DFT didn't calculate them, so one may still be lower.", "The ground state's bands, in r²SCAN+rVV10, touch or overlap only slightly, and that functional can close a real gap."]}, "run_times": {"this_property": ["Our DFT code, r²SCAN+rVV10 single point with density of states (15 atoms, 192 k-points, 972-point k-mesh for the density of states): 53 s on 16 vCPUs (Intel Xeon)."]}}